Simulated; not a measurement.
{"formula": "Sr", "space_group": "P6_3/mmc", "property": "optical response and colour of a metal", "method": {"name": "r²SCAN", "program": "dft", "known_error": "In our tests on 21 metals, its reflectance near 633 nm missed the measured one by 4 percentage points in the median, but by 19 to 28 in copper, TiN and AuAl₂, and in an earlier test by 38 in VN."}, "notes": ["The spectrum is that of independent particles, without local fields or spin–orbit coupling. The free electrons' damping isn't calculated, but taken as 0.1 eV. The transitions between bands are smeared by 0.1 eV, and their lifetimes, which would smooth peaks and dips, are left out.", "A reflectance is a flat surface's at normal incidence, and the colour is that of its mirror reflection in daylight. They and ε are means over polarisations. The film is free-standing and has that mean ε, and the sunlight is AM1.5G. The sphere is far smaller than the wavelength, and a value for a range is a mean over photon energy.", "These are the figures of the magnetic order that is given, and can change much with that order. The plasma energy and colour can be far off if the moments are false.", "The lowest plasmon is taken as the first energy at which ε₁ rises through zero with an ε₂ under 2, or under 5 if that zero is sharp. The strongest peak of energy loss can lie far higher.", "The remaining notes are on the crystal's structure and ground state.", "A crystal with this formula and space group has been made, but this one began from another, predicted structure, and needn't have the same arrangement of atoms."], "caution": "The crystal's structure or ground state is in some doubt; see the notes after the results.", "values": {"unscreened_plasma_energy_of_free_electrons_eV": 2.16, "least_unscreened_plasma_energy_over_polarisations_eV": 1.99, "polarisation_of_plasmon_and_onset": "along c", "lowest_plasmon_eV": 4.51, "interband_onset_eV": null, "width_of_clear_window_above_plasmon_eV": 0.2, "reflectance_percent": {"450 nm": 60, "550 nm": 64, "633 nm": 66, "650 nm": 65}, "permittivity_at_633_nm": {"ε1": -7.9, "ε2": 7.7}, "interband_ε2": {"0.5 eV": 37, "0.75 eV": 41, "1 eV": 24, "1.25 eV": 17, "1.5 eV": 14, "2 eV": 7.0, "3 eV": 2.1, "5 eV": 1.4}, "plasmonic_quality_−ε1/ε2_at_633_nm": 1.0, "colour_CIELAB": {"L*": 84, "a*": 1, "b*": 3, "C*": 3}, "sunlight_absorbed_by_an_opaque_piece_percent": 37, "daylight_through_a_10_nm_film_percent": 55, "width_of_hyperbolic_range_eV": 0.0, "absorption_of_a_small_sphere_in_water_um2_per_um3": {"400 to 700 nm": 69, "700 to 1350 nm": 8.7}, "mean_interband_ε2_from_800_to_2500_nm": 27}, "structure": {"cell": {"a": 4.309, "c": 14.135}, "sites": [["Sr", "2a", 0, 0, 0], ["Sr", "2c", "1/3", "2/3", 0.25]], "relaxed_in": "r²SCAN", "starting_structure": "a calculated one from the Alexandria database"}, "ground_state": {"method": "r²SCAN", "program": "dft", "energy_above_hull_meV_per_atom": 0, "magnetic_order": "ferromagnetic", "kind_of_order_is_decided_in_this_method": false}, "notes_on_the_results": {"notes": ["The free electrons' plasma energy is 2.16 eV (2.0 across c and 2.5 along c). The plasmon is given for light polarised along c, where the crystal conducts best. That polarisation's ε₁ first rises through zero at 0.51 eV, but with an ε₂ of 41 that is too damped to count as a plasmon. The lowest zero that is sharp, or has little loss, is the plasmon at 4.51 eV. By axis, the lowest plasmons are: 4.41 eV (a zero at 0.36 eV is too damped) across c and 4.51 eV (a zero at 0.51 eV is too damped) along c.", "Up to 8 eV, the mean ε₂ of the transitions between bands has local peaks of 44 at 0.6 eV and 2.1 at 6.0 eV. For light polarised along c, the ε₂ of the transitions between bands is already over 1 at 0.3 eV, the lowest energy that is looked at, so no onset is given. But it falls under 1 higher up. Counting only energies below 5 eV, it stays there longest from 4.26 eV, and that stretch ends at 4.71 eV. It stays under 1 from the plasmon up to 4.71 eV, which is a clear window of 0.20 eV.", "Between 0.5 and 5 eV, a small sphere of it in water absorbs with its most prominent peak at 3.09 eV, where its cross-section for each volume is 141 μm² per μm³ and ε is −3.2 + 2.2i for the polarisation that absorbs most. The sphere's plasmon needs ε₁ near −3.5 and a small ε₂.", "From 0.37 eV to 0.50 eV, ε₁ is negative for one polarisation and positive for another, and that is the widest of several such stretches. But to count as hyperbolic it has to be larger in size than ε₂ in both, and no such range is 0.05 eV wide. Within that stretch it comes nearest at 0.41 eV, where ε is 6.5 + 39i across c and −7.3 + 44i along c.", "The remaining notes are on the crystal's structure and ground state.", "The magnetic order is undecided, since no order with opposed spins was tried. DFT often gives a metal weak moments that the real one lacks, so this one's may not be real."]}, "run_times": {"this_property": ["r²SCAN single point with independent-particle optics (4 atoms, 1,280 k-points, 100 bands, k·p interpolation between the k-points, spin-polarised): 88 s on 4 vCPUs (AMD EPYC)."]}}